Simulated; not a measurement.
{"film": "NbSi2", "face": "NbSi₂(10-12)", "precursor": "NbCl5", "co_reactants": ["SiCl4", "H2"], "about": "A calculated cycle of thermal atomic layer deposition (ALD), in growth on one face of the film itself, so it says nothing of nucleation on another material. Its values are calculated, and use a measurement only where they say so. The precursor and the process may never have been tried, and volatility wasn't calculated. * marks an adsorbed species, (g) a gas and (s) a solid. Formulas show which atoms are joined, and no multiple bonds.", "caveat": "In rev-vdW-DF2's tests of this slab with Cl, CO and an adatom, a finer k-mesh than the energies' moved an energy of adsorption by up to 0.006 eV (0.5%), a wider cell (where the site was the same) by 0.01 eV (1.0%), and more held layers by 0.03 eV (2.5%), where the percentages are of those energies' mean size.", "series": ["Thermal ALD on NbSi₂(10-12) with SiCl4 and then H2, in which the metal's precursor changes", "Thermal ALD on NbSi₂(10-12) from NbCl5, in which the co-reactant changes", "Thermal ALD from NbCl5 and SiCl4 and then H2, in which the film or its face changes"], "conditions": "NbCl5 at 10 Pa for 2 s, then SiCl4 at 100 Pa for 10 s, then H2 at 100 Pa for 10 s, each followed by 5 s in vacuum.", "method": {"slab": "The slab was cut from the crystal at rev-vdW-DF2's lattice (a = 4.810, c = 6.607 Å), and is 7.6 Å thick, with its lowest 52% of atoms held and Si outermost. In rev-vdW-DF2 it had the lowest surface energy, by only 1 to 3%, of 24 endings of 6 low-index faces that aren't polar, each in its smallest cell, at chemical potentials midway between those of the film's equilibria with its two neighbouring solids.", "dft": "Plane-wave PAW DFT in our DFT code. Each adsorbed fragment and each step was calculated alone on a slab about 11 to 14 Å wide. Learned potentials proposed poses and paths, and rev-vdW-DF2 gave the structures and the adsorbates' harmonic vibrations. r²SCAN+rVV10, optB88-vdW and RPBE are single points on those. optB88-vdW is close kin to rev-vdW-DF2, so their agreement shows little. RPBE has no dispersion, and can leave a molecule unbound on those structures, which acts as a false barrier to its landing, so its kinetics means little for bulky precursors.", "network": "The steps were listed by rule: the loss of each ligand, the scissions of small fragments, chosen transfers of H and of ligands, and the ways to volatile products. A step outside that list may be faster. A metal complex or silane that any of our cycles doses is taken only in the pose in which it lands, even where a step makes it on the face. Some have a form that is lower by 0.2 to about 2 eV, so such a step can be far too slow.", "rates": "Harmonic transition-state theory, on the adsorbates' own modes less a saddle's lowest, with those under 50 cm⁻¹ raised to that, and ideal gases with their full entropy. There's no tunnelling, and equivalent paths count once. Diffusion and a molecule's landing in its adsorbed state are assumed to have no barrier. An atom joins or leaves a solid, with no barrier, as a bare adatom. On a flat face a lone one usually lies well above the solid, so the last ligand may leave more easily at a real step or island. A metal atom can also do so with one of the face's O, as at a kink, and in a further run with one halogen. Either can give etching, which may or may not be real. Where DFT's layers of a compound film's own elements, or of Al or Zn, gather into islands, atoms also pass straight between those and the solids, which can speed etching as well as growth, though a step's values are a lone adatom's. Other atoms first have to leave theirs.", "simulation": "Our own mean-field rate equations, with 15 sites a nm² and nothing fitted to measurements, ran from the clean face for up to 100 cycles. Residues can go on building up for thousands, so even a growth that isn't marked as still changing may later fall, or stop. By-products never return, one with a metal, Si or B but no C or H leaves no faster than its vapour pressure in that functional allows (where it isn't also a reactant, and the calculated solids and 100 Pa of O2 can make it up; RPBE's is often many powers of ten above the others', and can give false etching), and the face keeps its structure. In a cycle, residues stay on top and block the face, and a solid that their chemical potentials favour is only noted. The precursor was also run by itself, on the steps that all its cycles on this face share, and once more with its metal's carbides, nitrides, oxides and phosphides free to grow and one atomic layer of the film within reach. Any carbon of its own can also become graphite, with no barrier, in a third such run, and in no other. In those three its own O, and its N except on a nitride, are crowded as its other fragments are. No other solid has a surface of its own, so the model can miss the growth of an oxide that ends a real window. The cycles ended sooner only where they repeated exactly, or were very slow to integrate. Any others are marked as still changing if their deposit varied by over 5% plus 0.005 atoms a nm² in the last 30, unless they swing. A swing's mean can depend on the time steps. The metal and each calculated compound of the film's two elements can grow, with no barrier to nucleation or to mixing, though a bare metal atom reaches a compound only through its pure solid, and one atomic layer of the earlier film can react in each cycle, or in the whole of a reactant's run by itself. Many windows rest on that depth. Si or B that nothing takes up stays adsorbed, so its dose limits itself by assumption. Bare foreign adatoms that are under 1e-20 a site name no solid, unless the face also holds islands of them, or bare carbon chains.", "crowding": "A fragment's binding weakens as in DFT's layers of it, or of one with the same two or more atoms other than H, and steeply beyond the densest, which a small cell can make too sharp for a large ligand. Any other, and NH3, is raised by the layer's spreading pressure times its van der Waals footprint, and if it's volatile by at most its binding. Any attraction in DFT's layers is left out, unless single atoms gather into islands. A gas with a calculated vapour pressure counts as volatile above 1e-4 Pa, a sharp switch that can itself start or stop the growth. Only this cycle's own layers lend their curves, so another cycle on this face may crowd the same fragment differently. A molecule that may lie on top of the layer takes almost no room, so one that evaporates slowly can pile up past a layer. A metal complex's saddle is raised as its reactants are, and any other by the mean of its two sides. There are no hydrogen bonds between unlike species, so NH3 and H2O are hindered too much. In 5678 of our rev-vdW-DF2 calculations of a fragment or a saddle in a layer of another, made after this rule was chosen, the mean rise was 0.52 eV, and 0.80 eV by this rule, whose mean error was 0.50 eV (77% of the rises' mean size). 40% of those layers were of O, CO, Cl or F, and 75% on pure metals. A full layer can jam, since a step's products need their whole size in it, which can give a false lack of growth. Growth can be very sensitive to those sizes: making one residue 7% smaller cut one cycle's a hundredfold, and giving fragments that differ only in H their own sizes, in place of one, moved some onsets by over 200 K, in several functionals alike. The model also assumes that H crowds only H, that bare metal atoms crowd only each other, that a co-reactant's own O, N, halogen, Si, B, Al or Zn species crowd only each other (but for O beside a halide or oxide precursor), and that all the rest crowd each other. In DFT's layers those groups do crowd each other. The assumption stands in for a real layer's defects and for reactions on top of it, so the groups' amounts can add up to more than a real face holds. One further run has a single group."}, "checks_against_measurements": ["This model missed our pass mark against published processes (70% of each outcome right, and temperatures within 50 K, better than guessing their median and 75% in order). So did an earlier version, whose cases guided its changes. It ran at its own doses, on flat faces, and is fitted to no case, but wasn't built blind to any. Growth counted, self-limited or not, at any temperature that the paper tried, unless one foreign solid stayed favoured. The figures are rev-vdW-DF2's. Its new cases are too few for a pass. Of 6 processes that grew the metal, it grew it in 3, but all of those are just old cases with one more dose. In 6 that grew an oxide or a nitride, it grew no metal, but nothing else either. For 7 precursors, its temperatures of decomposition were a mean 219 K from the published ones (42% of the absolute temperature; +162 K with its sign), or 120 K (23%; +40 K) if their carbon can become graphite, against 85 K for guessing their median. Many of the published ones are only upper bounds, and one is disputed. On the old cases, which are no test of the changes, it grew the metal in 19 of the 24 that did (RPBE in 4, and rev-vdW-DF2 in 2 if every adsorbate crowds every other), and wrongly in 3 of the 11 that didn't. It was off by 78 K (16%; +58 K) in 18 lowest reported temperatures of growth, against 47 K for guessing, and by 267 K (50%; +255 K) in 8 of decomposition, or 126 K (24%; +37 K) with graphite, against 86 K. Temperatures outside 50 to 650 °C count as those ends, and without graphite 9 of the 15 precursors didn't decompose below 650 °C. Most of the processes that grew the metal burn the ligands of Ru, Rh or Ir, and none confirms the model's growth from a chloride, or of a silicide or an aluminide.", "Against the tabulated enthalpies of 26 whole reactions of 12 precursors (halides, carbonyls and RuO₄), for each molecule of precursor, the mean absolute error was 1.57 eV (47% of the mean size) in rev-vdW-DF2, 1.59 (47%) in r²SCAN+rVV10, 1.94 (57%) in optB88-vdW and 1.76 (52%) in RPBE. Every one was too far uphill in every method, so the methods' spread doesn't show this error. VASP repeated three of them in all but RPBE, and was a further 0.05 to 0.36 eV uphill (2% to 13% of the error). In rev-vdW-DF2, 93 differences between them of over 0.3 eV (5.1 on average) were 15% off, and 95% had the right sign. So rev-vdW-DF2 missed our pass mark (0.5 eV and 15%). For 3 that burn two precursors' ligands, the mean absolute error was 5.53 eV (8.9% of the mean size) in rev-vdW-DF2, 4.46 (7.1%) in r²SCAN+rVV10, 5.67 (9.1%) in optB88-vdW and 4.88 (7.8%) in RPBE. So rev-vdW-DF2 missed our pass mark (the same).", "Against 15 barriers of small molecules on Ru, Rh, Ir and NiAl, derived from measurements (three are those of functionals that match molecular beams, one of them RPBE), the mean absolute error was 0.41 eV (46% of the mean size) in rev-vdW-DF2, 0.50 (55%) in r²SCAN+rVV10, 0.35 (39%) in optB88-vdW and 0.16 (18%) in RPBE. On average rev-vdW-DF2 put the 7 from the gas 0.56 eV (77%) too low, the 5 splittings on the surface 0.29 eV (31%) too low and the 3 recombinations 0.28 eV (22%) too high. In rev-vdW-DF2, 29 differences between them of over 0.2 eV (0.87 on average) were 58% off, and 86% had the right sign. So rev-vdW-DF2 missed our pass mark (0.2 eV and 25%, with differences under 50% off and 85% right in sign). RPBE met it. Trends between faces are barely tested. No measured case had a halogen, a precursor or a large ligand, or was on Mo or a silicide.", "Against 9 binding energies of H, O and small molecules on Ru, Rh and Ir, derived from measurements, the mean absolute error was 0.33 eV (29% of the mean size) in rev-vdW-DF2, 0.49 (43%) in r²SCAN+rVV10, 0.33 (29%) in optB88-vdW and 0.29 (25%) in RPBE. In rev-vdW-DF2, all of them were too strong. RPBE's error is mostly that of NH₃ and two alkanes, which it binds too weakly or not at all. In rev-vdW-DF2, 7 differences between them of over 0.2 eV (0.61 on average) were 25% off, and 100% had the right sign. So rev-vdW-DF2 missed our pass mark (0.2 eV and 25%, with differences under 50% off and 85% right in sign). Trends between faces are barely tested. No measured case had a halogen, a precursor or a large ligand, or was on Mo or a compound."], "this_network": {"fragments": 26, "steps": {"with a saddle": 33, "with an estimated top": 1, "dropped, since a fragment of theirs falls apart by itself": 1}, "layers": 7}, "how_steps_are_given": "Each functional's list is the reaction energy and the barrier (electronic, in eV), and log10 of the rate constant per second at 200, 300 and 400 °C. All are for the bare face, and count from reactants that lie apart, so crowding changes them. A rate is the constant times each reactant's coverage, and a landing's is for one site at its dose's pressure. The bonds and the prefactor are rev-vdW-DF2's, and the prefactor goes with the electronic barrier at 300 °C. The lists of fastest steps rank only scissions, chosen transfers and desorption, and not additions or most other reverse steps, which may be faster.", "cycle": {"simulation": "rev-vdW-DF2's at 400 °C", "outcome": "etching; a dose converts or removes nearly all of the main solid within reach, so the amounts may depend on that assumed depth", "route": "A closed route for one unit of film, which doesn't run at any useful rate. It's pieced together from the commonest steps in any of that simulation's cycles, with a preference for taking up a co-reactant and for ordinary by-products.", "net": {"reaction": "NbCl5(g) + 2 SiCl4(g) + 13/2 H2(g) → NbSi2(s) + 13 HCl(g)", "electronic energy, and free energy at 200, 300 and 400 °C with each gas at 1 bar, in eV": {"rev-vdW-DF2": [7.81, 5.2, 4.65, 4.11], "r²SCAN+rVV10": [8.34, 5.73, 5.18, 4.64], "optB88-vdW": [8.77, 6.15, 5.6, 5.06], "RPBE": [7.19, 4.58, 4.03, 3.49]}, "agreement": "The functionals agree on the sign at 300 °C, where they differ by up to 1.57 eV, or 32% of its mean size.", "by_other_methods": {"about": "Enthalpy at 298 K, partly from measurement. The gases and the solid's free atoms are in each method, in Gaussians, with rev-vdW-DF2's vibrations. The atoms condense by their elements' measured enthalpies of sublimation (CRC Handbook, 2000), and a compound forms from its elements in rev-vdW-DF2. It has no spin–orbit coupling, whose lowering of a heavy atom would put deposition further downhill. No rate or simulation uses it. Against the tabulated enthalpies of 12 reductions of gaseous halides and oxides by H₂, the mean absolute error was 0.46 eV (20% of the mean size) in ωB97M-V, 0.55 (23%) in ωB97M(2) and 0.35 (15%) in CCSD(T). So ωB97M-V missed our pass mark (0.5 eV and 15%). On the 26 reactions by which the slabs' methods were checked, the mean absolute error was 0.72 eV (21% of the mean size) in ωB97M-V, 0.85 (25%) in ωB97M(2) and 0.32 (9.4%) in CCSD(T). On the 3 that burn ligands, the mean absolute error was 1.68 eV (2.7% of the mean size) in ωB97M-V, 1.68 (2.7%) in ωB97M(2) and 0.32 (2.1%) in CCSD(T) (on the 1 that gave a value). No scored case had Rh or Ir.", "enthalpy_at_25_°C_eV": {"CCSD(T)": 6.51, "ωB97M-V": 6.62, "ωB97M(2)": 6.8}}}, "doses": [{"dose": "NbCl5", "sum": "3/7 NbSi2(s) + NbCl5(g) → 2/7 Nb5Si3(s) + 5 Cl*", "steps": [{"step": "NbCl5(g) → NbCl5*", "rev-vdW-DF2": [-2.58, 0.0, 3.7, 3.6, 3.6], "r²SCAN+rVV10": [-2.65, 0.0, 3.7, 3.6, 3.6], "optB88-vdW": [-2.44, 0.0, 3.7, 3.6, 3.6], "RPBE": [-0.85, 0.0, 3.7, 3.6, 3.6]}, {"step": "NbCl5* → NbCl4* + Cl*", "rev-vdW-DF2": [-0.66, 0.36, 9.4, 10.0, 10.5], "r²SCAN+rVV10": [-0.74, 0.08, 12.4, 12.5, 12.6], "optB88-vdW": [-0.6, 0.25, 10.5, 11.0, 11.3], "RPBE": [-0.67, 0.33, 9.7, 10.3, 10.8], "bonds_at_the_saddle": "Nb–Cl 3.46 Å", "log10_prefactor": 13.2}, {"step": "NbCl4* → NbCl3* + Cl*", "rev-vdW-DF2": [-0.73, 0.12, 11.5, 11.7, 11.9], "r²SCAN+rVV10": [-0.98, 0.17, 11.0, 11.3, 11.6], "optB88-vdW": [-0.77, 0.09, 11.9, 12.1, 12.2], "RPBE": [-0.77, 0.05, 12.3, 12.4, 12.5], "bonds_at_the_saddle": "Nb–Cl 3.67 Å", "log10_prefactor": 12.8}, {"step": "NbCl3* → NbCl2* + Cl*", "rev-vdW-DF2": [-0.12, 0.46, 8.0, 8.9, 9.5], "r²SCAN+rVV10": [0.03, 0.52, 7.4, 8.4, 9.0], "optB88-vdW": [-0.05, 0.44, 8.2, 9.1, 9.6], "RPBE": [0.25, 0.41, 8.6, 9.3, 9.9], "bonds_at_the_saddle": "Nb–Cl 3.23 Å", "log10_prefactor": 12.9}, {"step": "NbCl2* → NbCl* + Cl*", "rev-vdW-DF2": [-0.12, 0.34, 9.9, 10.5, 11.0], "r²SCAN+rVV10": [-0.27, 0.25, 10.8, 11.3, 11.6], "optB88-vdW": [-0.09, 0.31, 10.2, 10.7, 11.1], "RPBE": [-0.66, 0.0, 13.0, 13.1, 13.1], "bonds_at_the_saddle": "Nb–Cl 3.38 Å", "log10_prefactor": 13.5}, {"step": "NbCl* → Nb* + Cl*", "rev-vdW-DF2": [0.78, 1.2, -0.6, 1.6, 3.2], "r²SCAN+rVV10": [0.58, 1.29, -1.5, 0.9, 2.6], "optB88-vdW": [0.82, 1.22, -0.8, 1.4, 3.0], "RPBE": [1.02, 1.38, -2.5, 0.1, 1.9], "bonds_at_the_saddle": "Nb–Cl 3.40 Å", "log10_prefactor": 12.2}, {"step": "Nb* → Nb(s)", "reaction_energy_eV": {"rev-vdW-DF2": -0.3, "r²SCAN+rVV10": 0.05, "optB88-vdW": -0.34, "RPBE": -0.16}}, {"step": "5/7 NbSi2(s) → 1/7 Nb5Si3(s) + Si*", "times": "3/5", "reaction_energy_eV": {"rev-vdW-DF2": 0.27, "r²SCAN+rVV10": 0.28, "optB88-vdW": 0.15, "RPBE": 0.23}}, {"step": "3/2 Nb(s) + Si* → 1/2 Nb3Si2(s)", "times": "2/3", "reaction_energy_eV": {"rev-vdW-DF2": -1.47, "r²SCAN+rVV10": -1.74, "optB88-vdW": -1.35, "RPBE": -1.48}}, {"step": "5 Nb3Si2(s) → 3 Nb5Si3(s) + Si*", "times": "1/15", "reaction_energy_eV": {"rev-vdW-DF2": -0.16, "r²SCAN+rVV10": -0.1, "optB88-vdW": -0.27, "RPBE": -0.27}}]}, {"dose": "SiCl4", "sum": "2/7 Nb5Si3(s) + 2 SiCl4(g) → 10/7 NbSi2(s) + 8 Cl*", "steps": [{"step": "SiCl4(g) → SiCl4*", "times": "2", "rev-vdW-DF2": [-0.41, 0.0, 4.8, 4.8, 4.7], "r²SCAN+rVV10": [-0.41, 0.0, 4.8, 4.8, 4.7], "optB88-vdW": [-0.52, 0.0, 4.8, 4.8, 4.7], "RPBE": [0.22, 0.22, -0.9, -0.2, 0.3]}, {"step": "SiCl4* → SiCl3* + Cl*", "times": "2", "rev-vdW-DF2": [-1.19, 0.45, 7.6, 8.4, 9.0], "r²SCAN+rVV10": [-1.1, 0.53, 6.7, 7.7, 8.4], "optB88-vdW": [-1.06, 0.5, 7.1, 8.0, 8.6], "RPBE": [-0.57, 0.76, 4.3, 5.7, 6.6], "bonds_at_the_saddle": "Si–Cl 2.17 Å", "log10_prefactor": 12.4}, {"step": "SiCl3* → SiCl2* + Cl*", "times": "2", "rev-vdW-DF2": [-0.39, 0.12, 11.2, 11.4, 11.6], "r²SCAN+rVV10": [-0.5, 0.15, 10.9, 11.1, 11.3], "optB88-vdW": [-0.38, 0.15, 10.9, 11.1, 11.3], "RPBE": [-0.44, 0.2, 10.4, 10.8, 11.0], "bonds_at_the_saddle": "Cl–Si 2.42 Å", "log10_prefactor": 12.5}, {"step": "SiCl2* → SiCl* + Cl*", "times": "2", "rev-vdW-DF2": [-0.88, 0.21, 10.2, 10.6, 10.9], "r²SCAN+rVV10": [-0.96, 0.3, 9.2, 9.8, 10.2], "optB88-vdW": [-0.76, 0.31, 9.1, 9.7, 10.1], "RPBE": [-0.69, 0.27, 9.6, 10.1, 10.4], "bonds_at_the_saddle": "Si–Cl 2.34 Å", "log10_prefactor": 12.4}, {"step": "SiCl* → Cl* + Si*", "times": "2", "rev-vdW-DF2": [-0.1, 0.69, 5.3, 6.6, 7.5], "r²SCAN+rVV10": [-0.1, 0.89, 3.1, 4.8, 5.9], "optB88-vdW": [-0.16, 0.71, 5.1, 6.4, 7.3], "RPBE": [0.0, 0.83, 3.8, 5.3, 6.4], "bonds_at_the_saddle": "Si–Cl 2.62 Å", "log10_prefactor": 12.6}, {"step": "1/7 Nb5Si3(s) + Si* → 5/7 NbSi2(s)", "times": "2", "reaction_energy_eV": {"rev-vdW-DF2": -0.27, "r²SCAN+rVV10": -0.28, "optB88-vdW": -0.15, "RPBE": -0.23}}]}, {"dose": "H2", "sum": "13/2 H2(g) + 13 Cl* → 13 HCl(g)", "steps": [{"step": "H2(g) → H2*", "times": "13/2", "rev-vdW-DF2": [-0.23, 0.0, 5.5, 5.3, 5.2], "r²SCAN+rVV10": [-0.3, 0.0, 5.8, 5.7, 5.7], "optB88-vdW": [-0.16, 0.0, 4.9, 4.8, 4.7], "RPBE": [-0.02, 0.0, 3.3, 3.5, 3.6]}, {"step": "H2* → 2 H*", "times": "13/2", "note": "Its top is the highest of several saddles.", "rev-vdW-DF2": [-0.68, 0.67, 6.6, 7.8, 8.7], "r²SCAN+rVV10": [-0.78, 0.73, 6.0, 7.3, 8.3], "optB88-vdW": [-0.68, 0.63, 7.0, 8.2, 9.1], "RPBE": [-0.61, 0.65, 6.8, 8.0, 8.9], "bonds_at_the_saddle": "H–H 0.77 Å", "log10_prefactor": 13.7}, {"step": "Cl* + H* → HCl*", "times": "13", "rev-vdW-DF2": [1.67, 1.72, -4.6, -1.4, 0.9], "r²SCAN+rVV10": [1.86, 1.88, -6.3, -2.8, -0.3], "optB88-vdW": [1.62, 1.7, -4.4, -1.2, 1.0], "RPBE": [1.36, 1.48, -2.0, 0.8, 2.7], "bonds_at_the_saddle": "Cl–H 1.36 Å", "log10_prefactor": 13.7}, {"step": "HCl* → HCl(g)", "times": "13", "rev-vdW-DF2": [0.23, 0.23, 11.8, 12.1, 12.3], "r²SCAN+rVV10": [0.23, 0.23, 11.9, 12.1, 12.3], "optB88-vdW": [0.27, 0.27, 11.4, 11.8, 12.0], "RPBE": [-0.02, 0.0, 13.0, 13.1, 13.1], "log10_prefactor": 14.1}]}]}, "competing_reactions": {"fastest_steps_of_each_reactant_and_ligand": {"NbCl5*": [{"step": "NbCl5* → NbCl4* + Cl*", "values": "as above"}, {"step": "NbCl5* + Si* → NbCl4* + SiCl*", "rev-vdW-DF2": [-0.55, 1.08, 0.7, 2.7, 4.1], "r²SCAN+rVV10": [-0.63, 1.04, 1.1, 3.1, 4.4], "optB88-vdW": [-0.44, 1.14, 0.0, 2.1, 3.6], "RPBE": [-0.67, 1.4, -2.7, -0.1, 1.7], "bonds_at_the_saddle": "Nb–Cl 2.63 Å, Cl–Si 2.56 Å", "log10_prefactor": 12.2}, {"step": "NbCl5* + SiCl3* → NbCl4* + SiCl4*", "note": "In DFT further bonds parted beyond its top.", "rev-vdW-DF2": [0.53, 1.33, -1.2, 1.3, 3.0], "r²SCAN+rVV10": [0.37, 1.18, 0.4, 2.6, 4.1], "optB88-vdW": [0.46, 1.2, 0.1, 2.4, 3.9], "RPBE": [-0.09, 1.53, -3.3, -0.5, 1.5], "bonds_at_the_saddle": "Nb–Cl 2.64 Å, Cl–Si 2.70 Å", "log10_prefactor": 13.0}, {"step": "NbCl5* → NbCl5(g)", "rev-vdW-DF2": [2.58, 2.58, -8.2, -3.6, -0.4], "r²SCAN+rVV10": [2.65, 2.65, -9.0, -4.3, -1.0], "optB88-vdW": [2.44, 2.44, -6.8, -2.4, 0.6], "RPBE": [0.85, 0.85, 10.1, 11.5, 12.5], "log10_prefactor": 19.0}], "SiCl4*": [{"step": "SiCl4* → SiCl4(g)", "rev-vdW-DF2": [0.41, 0.41, 12.0, 12.5, 12.9], "r²SCAN+rVV10": [0.41, 0.41, 11.9, 12.5, 12.8], "optB88-vdW": [0.52, 0.52, 10.8, 11.6, 12.1], "RPBE": [-0.22, 0.0, 13.0, 13.1, 13.1], "log10_prefactor": 16.1}, {"step": "SiCl4* → SiCl3* + Cl*", "values": "as above"}], "H2*": [{"step": "H2* → H2(g)", "rev-vdW-DF2": [0.23, 0.23, 13.0, 13.1, 13.1], "r²SCAN+rVV10": [0.3, 0.3, 12.4, 12.8, 13.1], "optB88-vdW": [0.16, 0.16, 13.0, 13.1, 13.1], "RPBE": [0.02, 0.02, 13.0, 13.1, 13.1], "log10_prefactor": 15.1}, {"step": "H2* → 2 H*", "values": "as above"}, {"step": "H2* + Cl* → HCl* + H*", "rev-vdW-DF2": [0.99, 1.32, 0.0, 2.3, 4.0], "r²SCAN+rVV10": [1.07, 1.41, -1.0, 1.5, 3.3], "optB88-vdW": [0.94, 1.3, 0.3, 2.5, 4.1], "RPBE": [0.74, 1.21, 1.2, 3.3, 4.8], "bonds_at_the_saddle": "H–H 1.06 Å, H–Cl 1.52 Å", "log10_prefactor": 13.9}]}, "the_precursor_alone": {"about": "One dose and purge of the precursor on the clean face at 400 °C, in rev-vdW-DF2's simulation.", "gases_given_off_less_taken_up_per_nm2": {"NbCl4(g)": 63, "NbCl5(g)": -58, "SiCl4(g)": 5.4, "SiCl2(g)": 4.6, "Cl2(g)": 0.0065}, "left_on_each_nm2": {"Cl*": 6.9}, "one_of_its_routes": "NbCl5(g) → NbCl4(g) + Cl*", "steps": [{"step": "NbCl5(g) → NbCl5*", "values": "as above"}, {"step": "NbCl5* → NbCl4* + Cl*", "values": "as above"}, {"step": "NbCl4* → NbCl4(g)", "rev-vdW-DF2": [2.91, 2.91, -11.5, -6.3, -2.6], "r²SCAN+rVV10": [2.84, 2.84, -10.8, -5.7, -2.1], "optB88-vdW": [2.73, 2.73, -9.6, -4.7, -1.3], "RPBE": [1.24, 1.24, 6.2, 8.4, 9.8], "log10_prefactor": 19.3}]}, "by_thermodynamics": {"about": "Each reactant's most favourable overall reaction by itself or with the film, whatever its rate, among the calculated solids and this network's gases, by rev-vdW-DF2's free energy at 300 °C.", "NbCl5": {"reaction": "1.321 NbSi2(s) + NbCl5(g) → 0.4643 Nb5Si3(s) + 5/4 SiCl4(g)", "electronic energy, and free energy at 200, 300 and 400 °C with each gas at 1 bar, in eV": {"rev-vdW-DF2": [-0.49, -0.55, -0.56, -0.57], "r²SCAN+rVV10": [-0.76, -0.82, -0.83, -0.84], "optB88-vdW": [-0.53, -0.59, -0.6, -0.61], "RPBE": [-0.56, -0.62, -0.63, -0.64]}, "agreement": "The functionals agree on the sign at 300 °C, where they differ by up to 0.27 eV, or 41% of its mean size."}, "SiCl4": "none", "H2": "none"}, "decomposition_in_the_gas": {"method": "Single points in Gaussian bases in our DFT code, on PBE0-D3(BJ) structures, for the single steps that a search with the learned potential OrbMol-v2 found likeliest. Saddles have transition-state theory's rates, and bonds that break without one a ceiling, from rejoining at every collision. The rates are for 10 Pa of the vapour in 100 Pa of N2, and are forward ones alone, so less is lost where the products rejoin. Surfaces, chains and routes of several steps aren't counted, and can be far faster. Against 5 measured rates of silanes' and aluminium alkyls' eliminations at high pressure, the rates were off by a mean factor of 18.1 in ωB97M-V, 19.8 in PBE0-D3(BJ) and 86.0 in r²SCAN-D4. As free-energy barriers, in ωB97M-V, 8 differences between them of over 0.2 eV (0.68 on average) were 29% off, and 100% had the right sign. So ωB97M-V missed our pass mark (tenfold, with differences under 50% off and 85% right in sign). No transition metal's rate was checked, nor the slowing at low pressure. These rates aren't in the simulation.", "NbCl5": {"fastest_at_400_°C": "NbCl5 → NbCl4 + Cl", "log10 of a ceiling on the calculated channels' forward rate per second at 200, 300 and 400 °C": {"ωB97M-V": [-11.9, -7.1, -3.9], "PBE0-D3(BJ)": [-13.6, -8.3, -4.9], "r²SCAN-D4": [-16.0, -10.3, -6.4], "ωB97M(2)": [-13.5, -8.3, -4.8], "CCSD(T)": [-12.8, -7.7, -4.4]}}, "SiCl4": {"fastest_at_400_°C": "SiCl4 → SiCl3 + Cl", "log10 of a ceiling on the calculated channels' forward rate per second at 200, 300 and 400 °C": {"ωB97M-V": [-33.7, -25.2, -19.3], "PBE0-D3(BJ)": [-31.8, -23.6, -18.0], "r²SCAN-D4": [-31.6, -23.5, -17.9], "ωB97M(2)": [-33.3, -24.9, -19.1], "CCSD(T)": [-32.7, -24.4, -18.6]}}, "H2": {"fastest_at_400_°C": "H2 → 2 H", "log10 of a ceiling on the calculated channels' forward rate per second at 200, 300 and 400 °C": {"ωB97M-V": [-39.8, -31.6, -25.8], "PBE0-D3(BJ)": [-38.0, -30.1, -24.5], "r²SCAN-D4": [-39.4, -31.3, -25.6], "ωB97M(2)": [-39.8, -31.6, -25.8], "CCSD(T)": [-40.2, -31.9, -26.1]}}}}, "simulated_growth": {"about": "Simulated every 25 °C. Growth is the metal's atoms a nm² in the last cycle, and counts from 0.15. It's unlimited, as in chemical vapour deposition, if it's over 30 or if a dose of the precursor by itself still deposits over a quarter as much after 200 to 1,900 s of it, on the shared steps, which lack any traps or routes that this cycle's add. That deposit may then still be changing, by tenfold or more. What one reactant deposits otherwise is named at about that share, and etching is a net loss of the metal. Such rates assume an endless supply of gas. Self-limited growth needn't be saturated, since the cycle may clear the residues that stop a reactant by itself. A window is where growth is self-limited, the metal's share of the deposit is within 9 at.% of the film's, the precursor doesn't go on depositing with its residues, and no foreign solid is named. One is named only if it's favoured at the end of every dose (in unlimited growth, of the precursor's), among the elements and the incomplete set of compounds, nearly all binary, that were calculated. The face also has to hold over one atom a nm² of each of its foreign elements, even if only in whole ligands, so a solid may be favoured within a window too. Of several, the one that gains most for each of its atoms is named, though another may be more stable. All four functionals put every checked deposition from a halide, a carbonyl or RuO4 too far uphill, by about half of its enthalpy's mean size, so a lack of growth, or etching, may be false even where they agree.", "doubt": "NbCl4 leaves as fast as its vapour pressure in the model allows at 50 °C in r²SCAN+rVV10; 100 to 125 °C in optB88-vdW. That rate is an upper bound, and the pressure can be several powers of ten off, so any etching, onset or end of growth there is unsure. In rev-vdW-DF2 at 225 to 400 °C a dose converts or removes nearly all of the main solid in the one layer within reach, so with a deeper reach it might go on. Near or below the simulated amounts of Cl* and SiCl*, DFT's layers rebuild the face or react, so their saturation is unsure, and a real face may go on reacting.", "rev-vdW-DF2": {"outcomes": {"50 to 100 °C": "no growth of NbSi2, with solid Nb3Cl8 favoured", "125 °C": "no growth of NbSi2, with solid Nb3Cl7 favoured", "150 to 200 °C": "etching", "225 to 650 °C": "etching; a dose converts or removes nearly all of the main solid within reach, so the amounts may depend on that assumed depth"}, "°C": [100, 150, 200, 250, 300, 350, 400], "Nb in a cycle": [-0.011, -0.22, -2.1, -5.0, -5.0, -5.0, -5.0], "Si in a cycle": [-0.023, -0.45, -4.1, -10, -10, -10, -10], "Nb from the precursor alone": [0, "etches all within reach", "etches all within reach", "etches all within reach", "etches all within reach", "etches all within reach", "etches all within reach"], "where_the_film_loses_almost_only_Si,_which_can't_last": "50 °C", "at_125_°C_where_the_cycles_give_no_growth": {"left_on_each_nm2": {"Cl*": 6.5, "H*": 2.0, "SiCl*": 0.11, "SiCl3*": 0.064}}}, "r²SCAN+rVV10": {"outcomes": {"50 to 150 °C": "no growth of NbSi2, with solid Nb3Cl8 favoured", "175 to 225 °C": "etching", "250 to 650 °C": "etching; a dose converts or removes nearly all of the main solid within reach, so the amounts may depend on that assumed depth"}, "°C": [100, 150, 200, 250, 300, 350, 400], "Nb in a cycle": [0, -0.028, -0.48, -3.8, -5.0, -5.0, -5.0], "Si in a cycle": [0, -0.055, -0.95, -7.5, -10, -10, -10], "Nb from the precursor alone": [0, -0.0054, "etches all within reach", "etches all within reach", "etches all within reach", "etches all within reach", "etches all within reach"], "at_150_°C_where_the_cycles_give_no_growth": {"left_on_each_nm2": {"Cl*": 7.3, "H*": 2.2}}}, "optB88-vdW": {"outcomes": {"50 °C": "no growth of NbSi2, with solid Nb3Cl8 favoured", "75 to 100 °C": "no growth of NbSi2", "125 °C": "no growth of NbSi2, with solid Nb3Cl8 favoured", "150 °C": "etching, with solid Nb3Cl8 favoured", "175 °C": "etching", "200 to 650 °C": "etching; a dose converts or removes nearly all of the main solid within reach, so the amounts may depend on that assumed depth"}, "°C": [100, 150, 200, 250, 300, 350, 400], "Nb in a cycle": [0, -0.21, -2.5, -5.0, -5.0, -5.0, -5.0], "Si in a cycle": [-0.022, -0.43, -4.9, -10, -10, -10, -10], "Nb from the precursor alone": [0, "etches all within reach", "etches all within reach", "etches all within reach", "etches all within reach", "etches all within reach", "etches all within reach"], "where_the_film_loses_almost_only_Si,_which_can't_last": "100 °C", "at_125_°C_where_the_cycles_give_no_growth": {"left_on_each_nm2": {"Cl*": 6.5, "H*": 2.0}}}, "RPBE": {"outcomes": {"50 to 175 °C": "no growth of NbSi2", "200 to 525 °C": "etching", "550 to 650 °C": "no growth of NbSi2"}, "°C": [100, 150, 200, 250, 300, 350, 400], "Nb in a cycle": [0, -0.024, -0.17, -0.66, -0.48, -0.56, -0.58], "Si in a cycle": [0, -0.048, -0.34, -1.3, -0.96, -1.1, -1.1], "Nb from the precursor alone": [0, -0.014, "etches all within reach", "etches all within reach", "etches all within reach", "etches all within reach", "etches all within reach"], "at_175_°C_where_the_cycles_give_no_growth": {"left_on_each_nm2": {"Cl*": 5.2, "SiCl*": 3.0, "H*": 0.34, "Si*": 0.29}}}, "rev-vdW-DF2, if every adsorbate crowds every other": {"50 °C": "no growth of NbSi2", "75 to 150 °C": "no growth of NbSi2, with solid Nb3Cl8 favoured", "175 to 200 °C": "no growth of NbSi2", "225 to 275 °C": "etching", "300 to 650 °C": "etching; a dose converts or removes nearly all of the main solid within reach, so the amounts may depend on that assumed depth"}, "rev-vdW-DF2, if a metal atom can join or leave the film with one halogen, as at a kink": {"50 to 75 °C": "no growth of NbSi2", "100 to 150 °C": "etching", "175 to 650 °C": "etching; a dose converts or removes nearly all of the main solid within reach, so the amounts may depend on that assumed depth"}}, "one_simulated_cycle": {"about": "Cycle 3 of rev-vdW-DF2's simulation at 400 °C, on each nm². Only the largest amounts are given.", "doses": [{"dose": "NbCl5", "gases_given_off_less_taken_up": {"NbCl4(g)": 62, "NbCl5(g)": -57, "SiCl4(g)": 5.3, "SiCl2(g)": 4.7, "Cl2(g)": 0.0065}, "left_after_its_purge": {"Cl*": 6.9}, "change_in_solids": {"NbSi2(s)": -5.0}}, {"dose": "SiCl4", "gases_given_off_less_taken_up": {"Cl2(g)": 0.014}, "left_after_its_purge": {"Cl*": 6.9}, "change_in_solids": {}}, {"dose": "H2", "gases_given_off_less_taken_up": {"HCl(g)": 6.4, "H2(g)": -3.2}, "left_after_its_purge": {"Cl*": 0.55}, "change_in_solids": {}}]}, "simulated_window_up_to_400_°C": {"rev-vdW-DF2": "none", "r²SCAN+rVV10": "none", "optB88-vdW": "none", "RPBE": "none", "agreement": "No functional has one.", "rev-vdW-DF2, if every adsorbate crowds every other": "none", "rev-vdW-DF2, if a metal atom can join or leave the film with one halogen, as at a kink": "none"}}